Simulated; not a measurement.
{"formula": "SrCaCo(PO4)2", "space_group": "P-1", "property": "surface energy and band edges", "of": {"face": "(0 1 -1)", "termination": "2 O, with O at 0.51 Å beneath it as cut"}, "method": {"name": "r²SCAN+U (U = 2.3 eV on Co) on a slab", "program": "dft", "known_error": "Magnets with a gap are untested, and on ten faces of other crystals ionisation energies were on average 0.8 eV too low in r²SCAN and 0.4 eV off in HSE06, and up to 1.7 and 1.1 too low. No slab in those tests had a U."}, "notes": ["The slab was started in the crystal's magnetic order, and no other was tried at the face.", "The band edges are the crystal's own, and leave out the face's states in the gap.", "The moments are sizes, for each element's outermost atoms, however deep those lie. Each is within a sphere whose radius is about 0.4 of its atom's shortest bond, so a change in that bond at the face changes the value by that alone.", "The cut breaks 3.9 Ca–O (2.31 Å), 3.9 Co–O (2.23 Å) and 3.9 Sr–O (2.75 Å) bonds per nm², for the two new faces together.", "In the slab's middle, the orbitals that have a U started from the crystal's own filling. Near its faces they went on from a thinner slab's, which had started from that too. The free atoms were slightly shaken. The outer ions' other fillings weren't searched, and one may lie lower.", "The slab is bare and stoichiometric. A learned potential (PET-OMat) chose its cut and starting positions, from which r²SCAN+U relaxed it, with its middle held. A reconstruction may have been missed.", "The remaining notes are on the crystal's structure and ground state.", "In our tests on oxides, the gap in r²SCAN with a U missed measured ones by 0.5 eV on average, and was about as often too wide as too narrow.", "r²SCAN+U can choose the wrong magnetic order, or give one to a crystal that really has none."], "values": {"surface_energy_J_per_m2": 0.43, "ionisation_energy_eV": 6.39, "electron_affinity_eV": 2.77, "gap_at_face_eV": 3.51, "filled_surface_states_above_valence_top_eV": 0.11, "tensile_surface_stress_averaged_over_directions_N_per_m": 1.0, "outer_atoms_move_out_from_slab_middle_A": {"O": -0.08}, "moment_within_spheres_of_topmost_atoms_μB": {"Co": 2.53}, "their_moment_within_spheres_in_the_crystal_μB": {"Co": 2.58}}, "structure": {"cell": {"a": 5.607, "b": 6.901, "c": 9.411, "alpha": 109.17, "beta": 101.04, "gamma": 99.08}, "sites": [["Sr", "2i", 0.24, 0.1914, 0.4391], ["Ca", "2i", 0.5066, 0.416, 0.1604], ["Co", "2i", 0.1361, 0.8477, 0.0629], ["P", "2i", 0.1088, 0.5816, 0.2785], ["P", "2i", 0.3354, 0.0374, 0.7993], ["O", "2i", 0.0681, 0.4126, 0.1134], ["O", "2i", 0.1184, 0.454, 0.6579], ["O", "2i", 0.122, 0.9683, 0.87], ["O", "2i", 0.1565, 0.8001, 0.2661], ["O", "2i", 0.2344, 0.9959, 0.6279], ["O", "2i", 0.3459, 0.554, 0.3778], ["O", "2i", 0.4592, 0.0884, 0.1807], ["O", "2i", 0.4687, 0.2719, 0.8986]], "relaxed_in": "r²SCAN+U (U = 2.3 eV on Co)", "starting_structure": "a calculated one from the Materials Project", "slab": {"atoms": 156, "thickness_A": 19.0, "surface_cell": {"a": 9.67, "b": 11.21, "gamma": 107.4}}}, "ground_state": {"method": "r²SCAN+U", "program": "dft", "energy_above_hull_meV_per_atom": 18, "magnetic_order": "antiferromagnetic"}, "notes_on_the_results": {"notes": ["A calculation of the band edges in HSE06 failed."]}, "run_times": {"this_property": ["The learned potential PET-OMat, first guess at the structure, which DFT may not use (52 atoms): 19 s on 4 vCPUs (AMD EPYC).", "The learned potential PET-OMat, screening and relaxations of candidate slabs, 6 runs: from 7 s (at most 96 atoms) to 30 min (at most 200 atoms, 13 faces) on 16 vCPUs (AMD EPYC), summing to 40 min.", "r²SCAN+U relaxation in a fixed cell, 9 runs (spin-polarised): from 2.5 min (52 atoms, 24 k-points, 6 steps) to 13 min (156 atoms, 4 k-points, cell with vacuum, 7 steps) on 16 vCPUs (Intel Xeon), summing to 57 min.", "r²SCAN+U single point, 12 runs (spin-polarised): from 35 s (52 atoms, 24 k-points) to 8.7 min (156 atoms, 9 k-points, cell with vacuum) on 16 vCPUs (Intel Xeon), summing to 36 min.", "r²SCAN+U single point with band energies, 5 runs (spin-polarised): from 19 s (52 atoms, 8 k-points, bands at 1 k-point) to 21 min (156 atoms, 6 k-points, bands at 14 k-points, cell with vacuum) on 16 vCPUs (Intel Xeon), summing to 48 min.", "HSE06 single point (52 atoms, 8 k-points, spin-polarised): 78 s on 32 vCPUs (Intel Xeon).", "HSE06 single point, unfinished (104 atoms, 4 k-points, spin-polarised, cell with vacuum): 20 h on 32 vCPUs (Intel Xeon).", "HSE06 single point, 2 runs (104 atoms, 4 k-points, spin-polarised, cell with vacuum): 5.6 to 8.4 h each on 32 vCPUs (Intel Xeon).", "Together these used 1138 vCPU-hours.", "These runs were for 3 cuts of its faces together."]}}